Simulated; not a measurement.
{"formula": "Li4CrO5", "space_group": "C2/c", "property": "effective masses", "method": {"name": "r²SCAN without spin–orbit coupling or phonons, as the bare bands' conductivity masses, averaged over each edge's carriers at 300 K", "program": "The DFT code and BoltzTraP2 26.3.1"}, "notes": ["A carrier's mass is the harmonic mean over directions.", "The distance to the next band is the least at one k-point, among the states within 0.1 eV of the edge.", "Coordinates of k are in the reciprocal axes of the conventional cell.", "The remaining notes are on the crystal's structure and ground state.", "The gap in r²SCAN is typically 20 to 30% too narrow, by our tests."], "caution": "Some of these results are doubtful; see the notes after them.", "values": {"electron_mass_mₑ": 7.9, "electron_masses_by_direction_mₑ": {"at 18° from [10−1]": 3.8, "across that direction": 17}, "electron_density_of_states_mass_mₑ": 14, "effective_density_of_conduction_states_at_300_K_per_cm3": 1.3e+21, "conduction_bottom_at": "zone-boundary point k = (0.5, 0.5, 0)", "distance_to_the_next_conduction_band_eV": 0.0, "hole_mass_mₑ": 2.7, "hole_masses_by_direction_mₑ": {"at 20° from a": 1.3, "along b": 4.5, "at 20° from the normal to the ab plane": 6.8}, "hole_density_of_states_mass_mₑ": 5.6, "effective_density_of_valence_states_at_300_K_per_cm3": 3.4e+20, "valence_top_at": "near k = (0.34, 0, 0.06)", "distance_to_the_next_valence_band_eV": 0.0}, "structure": {"cell": {"a": 8.582, "b": 5.732, "c": 7.72, "beta": 98.07}, "sites": [["Li", "8f", 0.1082, 0.1711, 0.4452], ["Li", "8f", 0.1988, 0.3364, 0.1485], ["Cr", "4e", 0, 0.6704, 0.25], ["O", "4e", 0, 0.371, 0.25], ["O", "8f", 0.0884, 0.18, 0.9285], ["O", "8f", 0.1837, 0.3306, 0.6593]], "relaxed_in": "r²SCAN", "starting_structure": "a calculated one from the Materials Project"}, "ground_state": {"method": "r²SCAN", "program": "dft", "energy_above_hull_meV_per_atom": 22, "magnetic_order": "none"}, "notes_on_the_results": {"notes": ["HSE06 puts the valence top at Γ, so the holes' masses may differ from these.", "The gap of these bands, 1.46 eV, is well under HSE06's with spin–orbit coupling, 2.56, so their edges may be other states than the real ones, or have other shapes.", "The remaining notes are on the crystal's structure and ground state.", "Learned potentials relaxed some other structures of this formula and put them higher, and DFT didn't calculate them, so one may still be lower."], "on_the_method": {"known_error": "We have no test on bands as narrow as its electrons', whose masses depend strongly on the functional, and whose real carriers often hop as small polarons."}}, "run_times": {"this_property": ["r²SCAN single point with band energies, 5 runs (20 atoms, 48 k-points): from 7 s (bands at 88 k-points) to 17 s (bands at 320 k-points) on 16 vCPUs (Intel Xeon), summing to 65 s.", "r²SCAN single point with band energies (20 atoms, 48 k-points, bands at 1 k-point): 12 s on 4 vCPUs (Intel Xeon).", "BoltzTraP2, band interpolation and Boltzmann transport (20 atoms, 10 bands, 604 irreducible k-points): 14 s on 4 vCPUs (Intel Xeon).", "Together these used 19 vCPU-minutes."]}}